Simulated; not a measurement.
{"formula": "Si", "crystal": "Si", "space_group": "Fd-3m", "property": "how much a point defect lowers the lattice thermal conductivity", "of": {"defect": "Y on Si's site", "site": "8a (0.125, 0.125, 0.125)", "charge": 1, "unpaired_electrons": 0, "guest's_distance_from_that_site_in_r²SCAN_Å": 0.88, "masses_amu": {"Y": 88.9, "Si": 28.1}, "1e20_per_cm3_as_percent_of_the_atoms": 0.2}, "series": ["Defects on Si's site in Si, at a charge of +1, as scatterers of heat", "Y on Si's site in Si, at each charge, as a scatterer of heat", "Y on Si's site in different crystals, at a charge of +1, as a scatterer of heat"], "method": {"programs": "VASP 6.6.1 for the forces, phono3py 4.13 for three-phonon scattering and the Boltzmann equation, FourPhonon 1.3 for four-phonon scattering, and our own scripts for the sum over the three lowest branches, isotope scattering (by Tamura's formula), relaxations, force constants and T-matrix", "steps": ["The defect's spin and starting structure were taken from a separate search of ours in VASP, among several structures. By that search's energies in r²SCAN, set against HSE06's band edges, this is its stable charge for Fermi levels from 0 to 0.45 eV above the valence-band top, in a gap of 1.14 eV.", "It was relaxed in r²SCAN in supercells of 64 and 216 sites, and from r²SCAN's structure in HSE06 and in PBEsol in 64, each at that method's own lattice constants, in a uniform background charge. Since one k-point can distort a defect in the small supercell, r²SCAN relaxed it there with 4 symmetric ones, and the force that one alone then leaves was taken out of the other two methods' relaxations. Its distances and stretching constants are given for the large supercell in r²SCAN, and for the small one in the other two.", "In each of those, force constants were calculated for the guest and its first neighbours, and for any far-moved or spin-bearing atoms and their neighbours, by moves of ±0.02 Å, with symmetry used for equivalent atoms. In r²SCAN's small supercell that was done for the nearest 19 atoms, out to about the second neighbours, and every method takes the outer ones' part from there. HSE06 and PBEsol take the change from the small supercell to the large one from r²SCAN. Further out, to about 11 Å, the change in the force constants comes from the defect's strain and the pure crystal's third-order constants.", "Each phonon's rate of scattering is the T-matrix's, which holds to all orders for one defect in an endless crystal (after Mingo and others, 2010). It's averaged over the defect's orientations, multiplied by the concentration, and added to the phonon's other rates. A rate that is given for a frequency is a weighted mean over the phonons within about 12% of it, each scaled to it as the fourth power (or within about 20% and as the square, for the pure crystal's). So near a sharp resonance it can be far from the rate at that very frequency. Mass and bonds interfere, so their separate parts don't add up to the whole. A resonance here is a frequency at which one scattering channel's phase shift rises through an odd multiple of π/2, where that channel scatters as strongly as it can. It may be sharp or very broad, and is counted only if the shift goes on by at least 0.1π before it falls back. The shifts are found with the crystal's spectrum smoothed over about 0.2% of its highest frequency, so a resonance that needs a sharper feature of that spectrum, such as a flat band's edge, isn't counted. In 200 tests on coarser grids of frequencies and wavevectors, 96% gave the same result within 3%. In the others the lowest resonance moved by up to 60%, or was found on only one grid.", "The pure crystal was relaxed in each method, at 0 K and with no thermal expansion. HSE06's was relaxed in r²SCAN with the hybrid's change in the forces and stress added, as found in a supercell of 64 atoms.", "Its harmonic force constants come from moving each atom by ±0.02 Å, in r²SCAN in a supercell of 216 atoms. HSE06's and PBEsol's are those, plus the method's own difference from r²SCAN in 64 atoms. Each supercell has one k-point, away from Γ, and a cutoff of 420 eV.", "Its third- and fourth-order constants were fitted to the forces in small, randomly shaken supercells, in r²SCAN and in PBEsol. HSE06 has no fit of its own. It takes r²SCAN's, with the third order multiplied by 1.02, the ratio of the two methods' cubic forces in one shaken supercell.", "The conductivity is the lattice's alone, with three-phonon, four-phonon and natural isotope scattering, and is a mean over directions unless one is named. Relaxation times were summed over a mesh of 29,791 wavevectors, except in the three lowest branches, which our own script summed over 6,000 distinct ones that crowd towards Γ. There the three- and four-phonon rates are interpolated, with the three-phonon ones near Γ calculated on meshes two and four times as fine. For longer waves than were calculated, both are taken to fall as the square of the frequency. What the full solution of the Boltzmann equation adds to the relaxation times' result was taken from a mesh of 9,261 wavevectors, and the tunnelling between branches was added."], "known_error": "This method missed our pass mark against measurements at 300 K. For 11 impurities that give few free carriers, r²SCAN's added thermal resistivity is typically off by a factor of 1.6, either way, where the mark was 1.5. The worst three are off by 2.5 to 3, and the conductivity itself typically by 22%. Of 21 pairs of their samples that differ clearly, 15 are in the right order. A twelfth impurity gave no result. It's much worse for dopants that give free carriers. For five in Si, 3C-SiC and GaN, the measured added resistivity is typically four times r²SCAN's, and can be far more, probably because the carriers' own scattering is left out. So these values aren't those of a crystal with that many free carriers. The change in the force constants is cut off beyond the nearest atoms, in every method alike. Against r²SCAN's own forces for a frozen sound wave, on ten dopants, that put the bonds' part of the scattering off by about 10% in the middle of the acoustic band, and by a typical factor of 1.5 (2.7 at worst) at the lowest frequencies tested, either way. Against published calculations of 12 defects, r²SCAN's added resistivity is within 40% for nine. For three shallow dopants it's about two to four times smaller than theirs, which we haven't explained."}, "results": {"r²SCAN": {"mean_conductivity_at_300_K_without_free_carriers_W_per_m_K": {"pure": 159, "1e17 per cm³": 157, "1e18 per cm³": 149, "1e19 per cm³": 113, "1e20 per cm³": 50.3, "1e21 per cm³": 15.2}, "defects_per_cm3_that_lower_it_by": {"a tenth": 1.8e+18, "half": 3.4e+19}, "with_1e20_defects_per_cm3": {"fall_at_300_K_percent": 68, "added_thermal_resistivity_at_300_K_m_K_per_kW": 14, "conductivity_at_300_K_with_part_of_the_scattering_W_per_m_K": {"the change of mass alone": 86.4, "the change of the bonds alone": 64.3}, "other_conductivities_W_per_m_K": {"at 200 K": {"pure": 285, "with_defects": 68.3}, "at 400 K": {"pure": 110, "with_defects": 41.6}, "at 600 K": {"pure": 67.1, "with_defects": 31.4}, "with boundaries that limit free paths to 20 nm, at 300 K": {"pure": 17.9, "with_defects": 11.5}, "with boundaries that limit free paths to 100 nm, at 300 K": {"pure": 46.2, "with_defects": 19.4}, "with boundaries that limit free paths to 1000 nm, at 300 K": {"pure": 95.0, "with_defects": 27.0}}, "below_which_half_of_the_heat_is_carried_by_relaxation_times_at_300_K": {"frequency_THz": {"pure": 3.1}, "free_path_nm": {"pure": 370}}, "mean_scattering_rates_of_phonons_at_300_K_per_ns": {"1 THz": {"by_the_defects": 0.65, "by_their_mass_alone": 0.14, "by_their_bonds_alone": 0.37, "in_the_pure_crystal": 0.95}, "1.5 THz": {"by_the_defects": 13, "by_their_mass_alone": 0.87, "by_their_bonds_alone": 2.1, "in_the_pure_crystal": 2.5}, "2 THz": {"by_the_defects": 180, "by_their_mass_alone": 4.0, "by_their_bonds_alone": 9.6, "in_the_pure_crystal": 5.5}, "3 THz": {"by_the_defects": 91, "by_their_mass_alone": 110, "by_their_bonds_alone": 73, "in_the_pure_crystal": 14}, "4 THz": {"by_the_defects": 190, "by_their_mass_alone": 94, "by_their_bonds_alone": 190, "in_the_pure_crystal": 41}, "6 THz": {"by_the_defects": 160, "by_their_mass_alone": 49, "by_their_bonds_alone": 140, "in_the_pure_crystal": 53}}}, "lowest_resonance": {"frequency_THz": 1.7}, "the_guest's_neighbours": [{"to": "2 Si", "distance_Å": 2.69, "stretching_constant_eV_per_Å2": 6.3}, {"to": "2 Si", "distance_Å": 2.85, "stretching_constant_eV_per_Å2": 4.8}], "Si's_neighbours_in_the_pure_crystal": [{"to": "4 Si", "distance_Å": 2.36, "stretching_constant_eV_per_Å2": 7.8}], "principal_stiffnesses_against_moving_that_atom_alone_eV_per_Å2": {"Y": [4.3, 7.3, 13.6], "Si in the pure crystal": [13.8, 13.8, 13.8]}}, "HSE06": {"mean_conductivity_at_300_K_without_free_carriers_W_per_m_K": {"pure": 167, "1e17 per cm³": 166, "1e18 per cm³": 157, "1e19 per cm³": 118, "1e20 per cm³": 52.3, "1e21 per cm³": 15.8}, "defects_per_cm3_that_lower_it_by": {"a tenth": 1.8e+18, "half": 3.3e+19}, "with_1e20_defects_per_cm3": {"fall_at_300_K_percent": 69, "added_thermal_resistivity_at_300_K_m_K_per_kW": 13, "conductivity_at_300_K_with_part_of_the_scattering_W_per_m_K": {"the change of mass alone": 90.6, "the change of the bonds alone": 65.7}, "other_conductivities_W_per_m_K": {"at 200 K": {"pure": 302, "with_defects": 71.3}, "at 400 K": {"pure": 116, "with_defects": 43.2}, "at 600 K": {"pure": 70.9, "with_defects": 32.7}, "with boundaries that limit free paths to 20 nm, at 300 K": {"pure": 18.1, "with_defects": 11.5}, "with boundaries that limit free paths to 100 nm, at 300 K": {"pure": 46.6, "with_defects": 19.2}, "with boundaries that limit free paths to 1000 nm, at 300 K": {"pure": 97.0, "with_defects": 26.9}}, "below_which_half_of_the_heat_is_carried_by_relaxation_times_at_300_K": {"frequency_THz": {"pure": 3.0}, "free_path_nm": {"pure": 440}}, "mean_scattering_rates_of_phonons_at_300_K_per_ns": {"1 THz": {"by_the_defects": 0.63, "by_their_mass_alone": 0.14, "by_their_bonds_alone": 0.37, "in_the_pure_crystal": 0.88}, "1.5 THz": {"by_the_defects": 8.5, "by_their_mass_alone": 0.86, "by_their_bonds_alone": 2.1, "in_the_pure_crystal": 2.3}, "2 THz": {"by_the_defects": 230, "by_their_mass_alone": 3.9, "by_their_bonds_alone": 12, "in_the_pure_crystal": 5.0}, "3 THz": {"by_the_defects": 110, "by_their_mass_alone": 110, "by_their_bonds_alone": 100, "in_the_pure_crystal": 13}, "4 THz": {"by_the_defects": 200, "by_their_mass_alone": 92, "by_their_bonds_alone": 200, "in_the_pure_crystal": 39}, "6 THz": {"by_the_defects": 170, "by_their_mass_alone": 49, "by_their_bonds_alone": 140, "in_the_pure_crystal": 56}}}, "lowest_resonance": {"frequency_THz": 1.8}, "the_guest's_neighbours": [{"to": "2 Si", "distance_Å": 2.69, "stretching_constant_eV_per_Å2": 6.1}, {"to": "2 Si", "distance_Å": 2.85, "stretching_constant_eV_per_Å2": 4.8}], "Si's_neighbours_in_the_pure_crystal": [{"to": "4 Si", "distance_Å": 2.35, "stretching_constant_eV_per_Å2": 8.1}], "principal_stiffnesses_against_moving_that_atom_alone_eV_per_Å2": {"Y": [4.5, 7.4, 13.1], "Si in the pure crystal": [14.3, 14.3, 14.3]}}, "PBEsol": {"no_result": "Relaxed in PBEsol with one k-point, it left r²SCAN's structure, so it was relaxed again with 4 symmetric ones. Its force constants, which have one k-point, then leave a distortion unstable, along which it gains under 1 meV with the symmetric ones. So that is probably the single k-point's doing, and no harmonic scattering rates can be given."}}, "agreement": "At 300 K, 1e20 of these defects per cm³ lower the mean conductivity by 68% in r²SCAN and 69% in HSE06. So the methods agree closely on the added resistivity, whose largest value is 1.03 times the smallest. Beside that of the Si that it replaces, the guest's mean stiffness is 39% lower in r²SCAN and 41% lower in HSE06. In r²SCAN and HSE06 the change of the bonds alone scatters more than that of mass. The lowest resonance is at 1.7 THz in r²SCAN and 1.8 THz in HSE06.", "structure": {"host": {"cell_in_Å": {"r²SCAN": {"a": 5.44}, "HSE06": {"a": 5.432}, "PBEsol": {"a": 5.436}}, "sites_in_r²SCAN": [["Si", "8a", 0.125, 0.125, 0.125]], "origin_choice": 2, "starting_structure": "a measured one from the Crystallography Open Database"}, "the_guest's_place_in_r²SCAN_as_fractions_of_the_cell": [0.125, 0.125, 0.287], "nearby_atoms_in_r²SCAN_in_Å_from_the_guest_with_x_along_a_and_y_in_the_plane_of_a_and_b": [["Y", 0.0, 0.0, 0.0], ["Si", 1.82, -1.82, 0.77], ["Si", -1.82, 1.82, 0.77], ["Si", 1.32, 1.32, -2.16], ["Si", -1.32, -1.32, -2.16], ["Si", 0.01, 2.79, 1.86], ["Si", -2.79, -0.01, 1.86], ["Si", -0.01, -2.79, 1.86], ["Si", 2.79, 0.01, 1.86], ["Si", 1.34, 1.34, 3.19], ["Si", -1.34, -1.34, 3.19], ["Si", -2.72, -2.72, -0.92], ["Si", 2.72, 2.72, -0.92], ["Si", -2.84, 2.84, -1.0], ["Si", 2.84, -2.84, -1.0]]}, "notes": {"on all the methods": ["These values are for this defect alone, spread at random, with no clusters or precipitates. The higher concentrations may be far more than the crystal can dissolve.", "A charged defect comes with free carriers or with other defects that balance its charge, and their own scattering is left out, as is any heat that carriers conduct. For a shallow dopant, the free carriers can scatter more than the dopant does.", "In r²SCAN the guest has moved 0.9 Å off the site of the Si that it replaces, so it isn't a plain substitution.", "Spin–orbit coupling is left out.", "In r²SCAN, the added resistivity at 1e20 per cm³ changes by 3% without the finest mesh of wavevectors, by relaxation times, and by 0.23% if the second neighbours' own force constants come from the strain alone.", "The pure crystal's own force constants and scattering rates were calculated once beforehand, in 83 core-hours, which the runs below leave out.", "VASP prints its BRMIX warning once in a charged cell's first, rough run, since that starts from neutral atoms' density. That one is harmless."], "on r²SCAN": ["Its highest filled level lies only 0.37 eV below the lowest empty one of that spin. The force constants are sensitive to that gap, and phonons may also scatter by exciting the electrons, which is left out.", "Left free, it lost some of the symmetry of r²SCAN's structure in the small supercell, but gained only 3 meV by that. The single k-point lacks that symmetry too and is the likely cause, so it was relaxed again with the symmetry held, and that is the structure used."], "on HSE06": ["Left free, it lost some of the symmetry of r²SCAN's structure in the small supercell, but gained under 1 meV by that. The single k-point lacks that symmetry too and is the likely cause, so it was relaxed again with the symmetry held, and that is the structure used."]}, "run_times": ["r²SCAN relaxation in VASP, 3 runs (64 to 216 atoms): 331 to 1,516 s each on 32 vCPUs (AMD EPYC, Intel Xeon).", "r²SCAN relaxation in VASP (64 atoms): 43 s on 16 vCPUs (AMD EPYC).", "r²SCAN force constants in VASP (64 atoms): 1,228 s on 16 vCPUs (Intel Xeon).", "the change in the force constants, and the supercell's stability, 7 runs: 1 to 2 s each on 4 vCPUs (AMD EPYC, Intel Xeon).", "r²SCAN force constants in VASP, 11 runs (216 atoms): 743 to 2,077 s each on 32 vCPUs (AMD EPYC, Intel Xeon).", "the change in the force constants, matched between the supercells, 2 runs: 1 s each on 4 vCPUs (Intel Xeon).", "the T-matrix, and the Boltzmann equation in phono3py, 2 runs: 277 to 396 s each on 16 vCPUs (AMD EPYC, Intel Xeon).", "the scattering's phase shifts, for any resonances, 2 runs: 65 to 83 s each on 16 vCPUs (AMD EPYC, Intel Xeon).", "HSE06 relaxation in VASP, 2 runs (64 atoms): 322 to 535 s each on 16 vCPUs (AMD EPYC, Intel Xeon).", "HSE06 force constants in VASP, 2 runs (64 atoms): 556 to 2,567 s each on 16 vCPUs (AMD EPYC, Intel Xeon).", "PBEsol relaxation in VASP, 5 runs (64 atoms): 32 to 319 s each on 16 vCPUs (AMD EPYC, Intel Xeon).", "PBEsol force constants in VASP, 3 runs (64 atoms): 456 to 1,153 s each on 16 vCPUs (AMD EPYC, Intel Xeon).", "PBEsol relaxation in VASP, 4 runs (64 atoms): 145 to 444 s each on 32 vCPUs (AMD EPYC, Intel Xeon)."]}